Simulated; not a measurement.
{"material": "amorphous SiO₂/largely crystalline HfO₂ with an oxide layer of 50% Ba and 50% Pa", "family": "dipole layers between amorphous silica and largely crystalline hafnia", "design": {"dopant": "Ba", "codopant": "Pa", "share": 50}, "added_cations_1e14_per_cm2": {"Ba": 3.63, "Pa": 3.63}, "method": "Learned potentials made this structure. NEP89 quenched the two films, and PET-MAD relaxed them, and then, with every mass set to 25 u, melted the middle of the stack at 5000 K, held it at 3200 K for 4.5 ps, cooled it to 1400 K in 9 ps and then to 100 K, and relaxed it. r²SCAN at 500 eV (PAW, Γ point, dipole correction) then relaxed it for up to 12 steps, towards 0.12 eV/Å. Atoms tagged 0 stayed where the potentials put them, and those tagged 2 moved as one body. The undoped stacks' and crystalline oxides' values were calculated beforehand in the DFT code, with the same PAW files. A threshold shift is the vacuum step of a blank, which is the same stack with a layer of HfO₂, less this stack's.", "check_against_measurements": "This method missed its check: for six elements, differences between mean shifts were 0.32 V off, where 0.25 was allowed and predicting no change gives 0.44. That supports a large change's direction, and not its size. The other quantities are unchecked. No measured shift was compared for Ba. No measured shift was compared for Pa.", "limits": "There is no silicon channel, gate metal or fixed charge, and the layer was put at the interface by hand. The potentials have no explicit long-range electrostatics. PET-MAD's energies favour large dipoles more than r²SCAN's do, so it probably exaggerates differences between layers. The slab's free faces can set its gap. The melt's height is fixed by an assumed volume for each oxide, which the added thickness mostly repeats.", "note": "This is one small glass. Its step scatters from glass to glass by 0.6 to 1.2 V, depending on the layer, so only the mean of many is a prediction. A state's shares are as the DFT code divides it among the atoms, and another division would give other shares.", "zero_of_the_shifts": "The blank only adds HfO₂ to HfO₂, which should shift nothing, yet its vacuum step lies 0.26 ± 0.05 V from that of the stack with no layer, for an unknown cause. So the zero of these shifts is unsure by about that much, and those from the blank were mostly more negative than the measured ones.", "threshold_shift_of_all_cells_V": {"mean": -0.665, "standard_error": 0.073, "cells": 128, "mean_from_the_stack_with_no_layer": -0.401}, "r2SCAN": {"vacuum_step_hafnia_less_silica_eV": 0.742, "slab_gap_eV": 2.984, "highest_filled_state_shares": {"O": 0.95, "Si": 0.0, "Hf": 0.05, "Ba": 0.0, "Pa": 0.0}, "lowest_empty_state_shares": {"O": 0.12, "Si": 0.0, "Hf": 0.01, "Ba": 0.01, "Pa": 0.86}, "threshold_shift_V": -2.419, "largest_force_left_eV_per_angstrom": 0.182, "dopants": {"Ba": {"effective_coordination_number": 5.88, "oxygen_bond_angstrom": 2.723, "share_of_its_oxygens_on_Si": 0.48, "share_of_its_oxygens_on_Hf": 0.4}, "Pa": {"effective_coordination_number": 4.62, "oxygen_bond_angstrom": 2.161, "share_of_its_oxygens_on_Si": 0.35, "share_of_its_oxygens_on_Hf": 0.45}}, "Si_O_Si_bridges": 44, "oxygens_on_one_Si": 8, "O_O_bonds": 0}, "structure_from_the_learned_potentials": {"cell_angstrom": [10.5, 10.5, 30.0], "elements": "O O O O Si O O Si Si Si O O Si O O O O Si Si O O O O O Si Si O Si O O O O O Si Si Si O Si Si Si Si O O O O O O Si O O O O O O O O O O Si Si Si O O Si O O Si O O O Si O O O Hf O O Hf O O O Hf O O Hf O Hf Hf O O O O Hf Hf Hf O O O Hf Hf O O O O O O O Hf Hf Hf Hf O O Hf Hf O O O O Hf O O Hf Hf O Hf O Hf O O O Hf O O O O O O Hf O O O O O Ba O O O Ba Ba Pa O O O O O Pa O O Pa Ba O O Pa O O", "tags": "0100101111100111011011101001101010000000011100100110101000010000011011102121121212222122211211122112222222111111122211111211211212121212222212111111111111111111111111", "positions_angstrom": [[6.782, 2.084, 7.678], [8.982, 8.206, 11.176], [2.41, 1.189, 8.475], [6.141, 0.869, 5.438], [1.02, 6.263, 12.384], [6.708, 7.78, 6.707], [4.764, 8.054, 11.846], [10.488, 2.067, 11.116], [10.205, 5.044, 9.95], [3.628, 8.02, 13.036], [1.058, 4.897, 13.234], [4.824, 8.987, 5.559], [7.979, 6.825, 7.125], [5.144, 2.279, 12.316], [4.583, 6.061, 10.152], [0.768, 5.929, 10.818], [10.348, 5.186, 8.36], [2.402, 0.467, 9.908], [8.295, 7.219, 10.057], [9.706, 1.882, 8.081], [1.281, 1.184, 10.789], [7.686, 4.937, 15.002], [8.755, 5.68, 10.333], [5.014, 4.557, 7.875], [4.759, 2.089, 10.733], [10.426, 5.354, 6.745], [1.465, 5.712, 6.293], [1.261, 3.31, 13.532], [2.116, 9.407, 9.547], [2.702, 5.34, 8.57], [10.346, 3.494, 10.375], [10.083, 3.88, 6.188], [2.716, 2.875, 12.916], [9.359, 0.531, 8.915], [7.016, 2.098, 6.065], [4.957, 0.007, 6.166], [5.346, 5.989, 5.617], [6.513, 0.741, 8.535], [1.21, 9.049, 8.198], [5.143, 7.518, 6.226], [9.977, 2.309, 6.534], [6.723, 7.398, 10.377], [7.677, 7.525, 13.459], [3.305, 9.516, 13.477], [9.336, 6.486, 6.249], [7.905, 10.429, 8.554], [3.779, 0.794, 10.658], [2.366, 6.455, 7.444], [0.948, 1.643, 6.199], [4.308, 7.342, 14.369], [6.089, 1.346, 10.011], [7.331, 5.355, 7.314], [9.247, 9.603, 13.47], [8.602, 1.874, 5.725], [4.21, 3.444, 10.025], [1.222, 7.476, 7.989], [6.362, 3.542, 5.665], [3.753, 7.246, 7.089], [2.174, 0.802, 6.879], [5.537, 6.725, 11.269], [5.979, 4.816, 6.595], [10.334, 9.829, 8.474], [5.356, 10.391, 7.764], [4.13, 4.898, 9.191], [1.809, 9.721, 6.851], [2.388, 7.092, 12.552], [4.172, 2.671, 13.647], [3.577, 0.885, 6.059], [9.306, 1.064, 10.49], [5.88, 5.706, 12.433], [9.084, 8.117, 12.903], [8.545, 7.534, 8.444], [7.604, 5.515, 22.735], [9.345, 6.885, 20.887], [2.352, 6.634, 23.032], [2.422, 1.602, 20.765], [7.813, 4.294, 18.738], [9.354, 1.382, 23.033], [9.315, 4.169, 20.797], [7.602, 8.041, 22.543], [4.06, 9.73, 18.817], [4.102, 4.05, 24.132], [4.094, 2.794, 22.549], [5.852, 8.006, 24.495], [2.352, 1.385, 23.033], [7.593, 1.6, 18.936], [5.854, 6.632, 23.027], [4.101, 9.299, 24.13], [2.355, 5.2, 24.562], [2.429, 5.086, 17.043], [0.573, 6.91, 18.826], [0.599, 8.04, 22.546], [7.563, 8.199, 20.388], [2.335, 0.422, 19.06], [4.135, 2.985, 20.459], [5.855, 5.198, 24.555], [0.6, 2.791, 22.551], [5.857, 6.884, 20.848], [5.843, 0.331, 19.108], [5.853, 1.383, 23.032], [9.353, 2.755, 24.503], [2.35, 8.007, 24.501], [5.852, 10.447, 24.558], [2.353, 10.449, 24.56], [4.102, 0.268, 22.74], [7.602, 2.79, 22.548], [5.986, 0.158, 16.999], [9.339, 5.577, 19.347], [5.827, 5.548, 18.934], [7.607, 2.981, 20.426], [4.101, 8.257, 20.36], [7.629, 9.508, 18.712], [0.506, 1.671, 18.96], [0.602, 9.296, 24.13], [7.603, 9.295, 24.129], [9.353, 10.445, 24.56], [9.068, 0.443, 16.902], [2.314, 6.885, 20.847], [5.879, 4.174, 20.442], [9.399, 0.369, 19.095], [9.318, 1.619, 20.871], [7.603, 0.266, 22.741], [0.561, 3.022, 20.438], [2.284, 5.556, 19.231], [9.352, 8.004, 24.498], [0.633, 8.322, 20.339], [2.308, 4.137, 20.712], [7.604, 4.049, 24.128], [5.862, 1.637, 20.907], [9.352, 5.198, 24.558], [0.503, 4.429, 18.922], [0.603, 4.047, 24.135], [3.911, 4.287, 18.892], [5.851, 2.758, 24.5], [5.87, 9.39, 20.568], [0.603, 0.264, 22.74], [0.605, 5.513, 22.742], [2.351, 2.758, 24.505], [9.354, 6.632, 23.028], [4.094, 8.043, 22.546], [2.341, 9.407, 20.582], [4.102, 5.517, 22.741], [4.393, 1.805, 18.824], [4.1, 6.807, 18.913], [7.59, 2.886, 16.605], [5.528, 4.665, 17.024], [10.378, 7.137, 13.145], [9.327, 8.077, 16.261], [6.896, 10.118, 12.125], [0.693, 0.491, 15.324], [7.762, 9.245, 16.409], [4.599, 3.961, 14.538], [2.513, 1.688, 17.203], [2.684, 9.337, 16.206], [7.585, 6.783, 18.897], [6.208, 9.985, 14.486], [4.455, 9.791, 15.463], [1.17, 2.979, 15.07], [6.266, 7.713, 16.201], [3.588, 3.382, 16.803], [1.152, 7.056, 16.024], [0.094, 2.403, 12.705], [9.36, 9.386, 20.529], [6.214, 6.093, 14.621], [0.668, 9.708, 18.705], [4.094, 1.51, 14.791]]}, "structure_after_r2SCAN": {"cell_angstrom": [10.5, 10.5, 30.0], "elements": "O O O O Si O O Si Si Si O O Si O O O O Si Si O O O O O Si Si O Si O O O O O Si Si Si O Si Si Si Si O O O O O O Si O O O O O O O O O O Si Si Si O O Si O O Si O O O Si O O O Hf O O Hf O O O Hf O O Hf O Hf Hf O O O O Hf Hf Hf O O O Hf Hf O O O O O O O Hf Hf Hf Hf O O Hf Hf O O O O Hf O O Hf Hf O Hf O Hf O O O Hf O O O O O O Hf O O O O O Ba O O O Ba Ba Pa O O O O O Pa O O Pa Ba O O Pa O O", "tags": "0100101111100111011011101001101010000000011100100110101000010000011011102121121212222122211211122112222222111111122211111211211212121212222212111111111111111111111111", "positions_angstrom": [[6.782, 2.084, 7.678], [9.038, 8.146, 11.136], [2.41, 1.189, 8.475], [6.141, 0.869, 5.438], [1.071, 6.222, 12.279], [6.708, 7.78, 6.707], [4.732, 8.118, 11.776], [10.48, 2.038, 11.098], [10.148, 5.006, 9.934], [3.572, 7.995, 12.955], [1.138, 4.833, 13.089], [4.824, 8.987, 5.559], [7.979, 6.825, 7.125], [5.265, 2.248, 12.2], [4.604, 6.128, 10.043], [0.715, 5.915, 10.736], [10.348, 5.186, 8.36], [2.41, 0.447, 9.898], [8.289, 7.186, 10.048], [9.706, 1.882, 8.081], [1.251, 1.133, 10.746], [7.6, 4.611, 14.541], [8.681, 5.622, 10.284], [5.014, 4.557, 7.875], [4.77, 2.084, 10.668], [10.426, 5.354, 6.745], [1.465, 5.712, 6.293], [1.414, 3.27, 13.37], [2.138, 9.39, 9.527], [2.702, 5.34, 8.57], [10.315, 3.46, 10.357], [10.083, 3.88, 6.188], [2.79, 2.786, 12.614], [9.359, 0.531, 8.915], [7.016, 2.098, 6.065], [4.957, 0.007, 6.166], [5.346, 5.989, 5.617], [6.513, 0.741, 8.535], [1.21, 9.049, 8.198], [5.143, 7.518, 6.226], [9.977, 2.309, 6.534], [6.727, 7.458, 10.361], [7.758, 7.431, 13.434], [3.058, 9.426, 13.439], [9.336, 6.486, 6.249], [7.905, 10.429, 8.554], [3.788, 0.788, 10.629], [2.366, 6.455, 7.444], [0.948, 1.643, 6.199], [4.212, 7.338, 14.299], [6.092, 1.352, 9.97], [7.331, 5.355, 7.314], [9.256, 9.529, 13.432], [8.602, 1.874, 5.725], [4.201, 3.446, 9.997], [1.222, 7.476, 7.989], [6.362, 3.542, 5.665], [3.753, 7.246, 7.089], [2.174, 0.802, 6.879], [5.5, 6.779, 11.217], [5.979, 4.816, 6.595], [10.334, 9.829, 8.474], [5.356, 10.391, 7.764], [4.13, 4.898, 9.191], [1.809, 9.721, 6.851], [2.464, 6.995, 12.325], [4.212, 2.579, 13.434], [3.577, 0.885, 6.059], [9.287, 1.044, 10.491], [5.81, 5.73, 12.341], [9.132, 8.026, 12.863], [8.545, 7.534, 8.444], [7.761, 5.175, 22.173], [9.508, 6.556, 20.335], [2.509, 6.294, 22.47], [2.657, 1.269, 20.061], [7.91, 4.002, 18.217], [9.511, 1.043, 22.471], [9.481, 3.84, 20.244], [7.759, 7.701, 21.981], [4.286, 9.604, 18.281], [4.259, 3.711, 23.57], [4.251, 2.454, 21.986], [6.009, 7.667, 23.932], [2.509, 1.046, 22.471], [7.82, 1.318, 18.434], [6.011, 6.293, 22.464], [4.258, 8.96, 23.568], [2.512, 4.86, 23.999], [2.552, 4.973, 16.629], [0.706, 6.567, 18.344], [0.756, 7.701, 21.983], [7.728, 7.913, 19.846], [2.343, -0.034, 18.38], [4.321, 2.652, 19.861], [6.012, 4.859, 23.993], [0.757, 2.452, 21.988], [5.994, 6.588, 20.292], [6.074, 0.1, 18.588], [6.01, 1.043, 22.469], [9.51, 2.416, 23.941], [2.507, 7.668, 23.939], [6.009, 10.107, 23.996], [2.51, 10.109, 23.997], [4.259, -0.072, 22.177], [7.759, 2.451, 21.985], [6.236, -0.005, 16.479], [9.487, 5.233, 18.805], [5.982, 5.335, 18.546], [7.765, 2.707, 19.902], [4.269, 8.032, 19.84], [7.787, 9.228, 18.151], [0.627, 1.275, 18.389], [0.759, 8.956, 23.568], [7.76, 8.956, 23.566], [9.51, 10.106, 23.998], [9.231, 0.188, 16.371], [2.448, 6.591, 20.343], [6.04, 3.889, 19.992], [9.504, 0.044, 18.59], [9.499, 1.298, 20.331], [7.76, -0.074, 22.179], [0.749, 2.655, 19.865], [2.418, 5.278, 18.786], [9.509, 7.664, 23.936], [0.727, 7.974, 19.842], [2.47, 3.8, 20.187], [7.761, 3.709, 23.566], [5.993, 1.312, 20.348], [9.509, 4.858, 23.995], [0.668, 4.078, 18.392], [0.76, 3.708, 23.572], [4.088, 4.096, 18.404], [6.008, 2.419, 23.937], [6.05, 9.097, 20.038], [0.76, -0.075, 22.178], [0.762, 5.173, 22.179], [2.508, 2.418, 23.943], [9.512, 6.292, 22.466], [4.251, 7.703, 21.983], [2.461, 9.072, 19.953], [4.259, 5.177, 22.178], [5.024, 1.846, 18.054], [4.22, 6.622, 18.409], [7.457, 2.544, 16.158], [5.704, 4.769, 16.513], [10.483, 7.123, 13.066], [9.398, 7.719, 15.891], [6.932, 10.007, 11.902], [0.875, 0.39, 14.943], [7.955, 9.031, 15.815], [4.556, 3.912, 14.273], [2.717, 1.541, 16.957], [2.686, 9.449, 16.225], [7.748, 6.486, 18.395], [6.078, 9.773, 14.1], [4.529, 9.637, 15.361], [1.548, 2.915, 14.896], [6.259, 7.709, 15.888], [3.63, 3.245, 16.396], [1.331, 7.119, 15.868], [0.153, 2.367, 12.684], [9.48, 9.078, 20.049], [6.172, 5.879, 14.577], [0.69, 9.275, 18.144], [4.172, 1.424, 14.568]]}, "run_times": ["melt and quench of 2 cells with the learned potential PET-MAD, 64 runs (166 atoms): 2,533 to 7,048 s each on 4 vCPUs (AMD EPYC, Intel Xeon).", "r²SCAN relaxation, 128 runs (166 atoms): 292 to 1,799 s each on 16 vCPUs (AMD EPYC, Intel Xeon).", "HSE06 single point, 4 runs (166 atoms): 450 to 884 s each on 16 vCPUs (AMD EPYC, Intel Xeon)."]}